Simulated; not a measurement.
{"formula": "NaScSiS4", "space_group": "P2_1/m", "property": "Bader charges", "method": {"name": "r²SCAN, with Bader's analysis of the density", "program": "our DFT code", "known_error": "In our tests on over 100 crystals, our DFT code's and VASP's mean charges of an element differed by 0.01 e in the median, and by about 0.3 e at most, in perchlorates, where our DFT code's match a calculation with all the electrons."}, "notes": ["A Bader charge is not an oxidation state: in a salt it's usually smaller, and in an alloy it also counts how the atoms share the space.", "Our own script averages the atoms' charges, and gives any maximum of the density on a bond between two like atoms of a non-metal or metalloid to those atoms.", "The remaining notes are on the crystal's structure and ground state.", "The gap in r²SCAN is typically 20 to 30% too narrow, by our tests."], "values": {"mean_charges_e": {"Na": 0.89, "Sc": 1.89, "Si": 2.73, "S": -1.38}, "mean_basin_volumes_Å3": {"Na": 10.1, "Sc": 10.7, "Si": 5.2, "S": 31.0}}, "structure": {"cell": {"a": 6.165, "b": 6.577, "c": 7.724, "beta": 106.34}, "sites": [["Na", "2e", 0.2388, 0.25, 0.0571], ["Sc", "2e", 0.2186, 0.25, 0.5515], ["Si", "2e", 0.7541, 0.25, 0.6738], ["S", "2e", 0.5472, 0.25, 0.8452], ["S", "2e", 0.5471, 0.25, 0.4077], ["S", "4f", 0.0098, 0.504, 0.2818]], "relaxed_in": "r²SCAN", "starting_structure": "a calculated one from the Alexandria database"}, "ground_state": {"method": "r²SCAN", "program": "our DFT code", "energy_above_hull_meV_per_atom": 53, "magnetic_order": "none"}, "run_times": {"this_property": ["Our DFT code, r²SCAN single point with Bader charges (14 atoms, 120 k-points): 17 s on 4 vCPUs (AMD EPYC)."]}}